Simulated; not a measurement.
{"material": "amorphous SiO₂/largely crystalline HfO₂ with an oxide layer of Lu", "family": "dipole layers between amorphous silica and largely crystalline hafnia", "design": {"dopant": "Lu", "codopant": null, "share": 50}, "added_cations_1e14_per_cm2": {"Lu": 7.26}, "method": "Learned potentials made this structure. NEP89 quenched the two films, and PET-MAD relaxed them, and then, with every mass set to 25 u, melted the middle of the stack at 5000 K, held it at 3200 K for 4.5 ps, cooled it to 1400 K in 9 ps and then to 100 K, and relaxed it. r²SCAN at 500 eV (PAW, Γ point, dipole correction) then relaxed it for up to 12 steps, towards 0.12 eV/Å. Atoms tagged 0 stayed where the potentials put them, and those tagged 2 moved as one body. The undoped stacks' and crystalline oxides' values were calculated beforehand in the DFT code, with the same PAW files. A threshold shift is the vacuum step of a blank, which is the same stack with a layer of HfO₂, less this stack's.", "check_against_measurements": "This method missed its check: for six elements, differences between mean shifts were 0.32 V off, where 0.25 was allowed and predicting no change gives 0.44. That supports a large change's direction, and not its size. The other quantities are unchecked. No measured shift was compared for Lu.", "limits": "There is no silicon channel, gate metal or fixed charge, and the layer was put at the interface by hand. The potentials have no explicit long-range electrostatics. PET-MAD's energies favour large dipoles more than r²SCAN's do, so it probably exaggerates differences between layers. The slab's free faces can set its gap. The melt's height is fixed by an assumed volume for each oxide, which the added thickness mostly repeats.", "note": "This is one small glass. Its step scatters from glass to glass by 0.6 to 1.2 V, depending on the layer, so only the mean of many is a prediction. A state's shares are as the DFT code divides it among the atoms, and another division would give other shares.", "zero_of_the_shifts": "The blank only adds HfO₂ to HfO₂, which should shift nothing, yet its vacuum step lies 0.26 ± 0.05 V from that of the stack with no layer, for an unknown cause. So the zero of these shifts is unsure by about that much, and those from the blank were mostly more negative than the measured ones. This layer's mean shift is negative from the blank and positive from the stack with no layer, so the calculation doesn't show which way it moves a threshold.", "threshold_shift_of_all_cells_V": {"mean": -0.252, "standard_error": 0.076, "cells": 128, "mean_from_the_stack_with_no_layer": 0.013}, "r2SCAN": {"vacuum_step_hafnia_less_silica_eV": -1.949, "slab_gap_eV": 3.928, "highest_filled_state_shares": {"O": 0.92, "Si": 0.0, "Hf": 0.04, "Lu": 0.04}, "lowest_empty_state_shares": {"O": 0.41, "Si": 0.0, "Hf": 0.59, "Lu": 0.0}, "threshold_shift_V": 0.58, "largest_force_left_eV_per_angstrom": 0.139, "dopants": {"Lu": {"effective_coordination_number": 5.39, "oxygen_bond_angstrom": 2.201, "share_of_its_oxygens_on_Si": 0.38, "share_of_its_oxygens_on_Hf": 0.69}}, "Si_O_Si_bridges": 43, "oxygens_on_one_Si": 11, "O_O_bonds": 0}, "structure_from_the_learned_potentials": {"cell_angstrom": [10.5, 10.5, 29.0], "elements": "O O Si O O O O Si Si O O Si O O O Si O O Si Si Si O O Si O O O Si O O Si Si O O O O O Si Si O O O Si Si O O Si O O Si O O O O O O O O O Si O Si Si O O O O Si Si O O Si Hf O O O Hf Hf O O O Hf O Hf O Hf Hf O O Hf Hf O O O O Hf O O O O Hf Hf O Hf Hf O O O O O O O O O Hf Hf Hf Hf O O O O O Hf O O Hf O O O O Hf O O O Hf Hf O O O Hf O O O O O Lu O Lu Lu Lu O O Lu O Lu O Lu O O O O O Lu", "tags": "10001011101011000110110111110011001110110101000100010101111001010000100011221212111121222222212221121212211211221112122212211111111212221122122111111111111111111111", "positions_angstrom": [[1.205, 1.789, 13.306], [0.514, 7.755, 8.117], [7.578, 5.099, 6.155], [5.448, 2.96, 7.51], [2.167, 9.514, 13.181], [6.96, 9.418, 5.938], [0.106, 10.261, 12.392], [7.921, 3.126, 11.046], [2.996, 0.302, 9.671], [1.35, 4.02, 5.571], [10.482, 8.297, 14.306], [0.034, 3.964, 6.555], [1.908, 0.762, 10.801], [5.422, 1.771, 11.362], [3.249, 5.728, 5.801], [6.077, 6.374, 8.409], [7.47, 6.648, 5.582], [9.748, 6.293, 9.721], [1.821, 0.494, 12.443], [3.808, 7.034, 6.565], [5.123, 3.37, 11.306], [7.521, 2.381, 9.655], [5.039, 7.69, 5.737], [6.42, 3.501, 15.905], [4.931, 7.096, 15.297], [7.807, 0.098, 10.7], [4.243, 3.807, 12.591], [6.981, 6.784, 11.492], [6.71, 7.757, 7.842], [0.316, 5.029, 7.747], [7.871, 0.863, 9.295], [0.693, 8.817, 12.951], [4.504, 6.445, 7.939], [2.979, 3.756, 7.642], [8.34, 2.282, 12.316], [4.145, 10.094, 10.584], [9.226, 3.932, 10.575], [4.164, 3.02, 8.466], [9.585, 5.407, 11.061], [8.041, 10.066, 13.464], [4.05, 3.232, 5.318], [1.827, 6.187, 9.785], [5.555, 2.891, 5.903], [7.402, 9.772, 11.998], [9.461, 0.794, 8.749], [3.743, 1.508, 8.875], [9.966, 0.881, 7.22], [5.798, 9.91, 12.499], [0.534, 10.145, 6.907], [2.902, 4.169, 6.051], [2.411, 9.718, 8.647], [6.294, 6.404, 10.038], [6.595, 4.036, 5.391], [6.595, 4.031, 11.412], [0.008, 2.388, 6.943], [5.936, 10.321, 17.911], [7.589, 8.284, 11.463], [2.957, 6.421, 12.226], [0.774, 7.804, 11.71], [0.559, 6.25, 8.758], [9.084, 4.483, 5.99], [4.697, 0.424, 11.852], [1.488, 8.949, 7.561], [4.457, 3.775, 9.877], [8.576, 0.774, 6.41], [6.12, 1.372, 5.728], [6.996, 5.216, 7.691], [7.029, 0.372, 6.664], [1.616, 6.424, 11.414], [2.605, 8.134, 6.675], [6.599, 0.377, 8.289], [6.583, 7.89, 6.218], [3.717, 3.811, 19.325], [3.397, 4.576, 17.465], [6.547, 5.424, 23.673], [1.628, 0.176, 21.867], [4.4, 0.807, 16.837], [2.739, 8.922, 22.149], [8.395, 10.484, 18.082], [9.405, 3.674, 21.669], [5.254, 4.409, 15.276], [1.601, 5.197, 16.565], [2.797, 10.221, 17.423], [0.379, 3.314, 19.383], [4.105, 1.926, 23.638], [7.246, 8.688, 18.296], [0.153, 0.172, 23.255], [4.158, 0.176, 21.673], [9.354, 1.925, 23.629], [2.742, 1.925, 22.158], [7.989, 5.423, 22.146], [9.352, 5.428, 23.625], [6.549, 8.918, 23.674], [2.435, 4.831, 14.841], [1.296, 1.924, 23.682], [5.404, 0.17, 23.258], [4.156, 3.672, 21.674], [0.526, 8.394, 19.558], [5.921, 8.966, 19.932], [6.875, 3.671, 21.867], [5.616, 0.474, 19.876], [5.402, 7.17, 23.252], [7.67, 2.898, 15.091], [5.403, 3.671, 23.259], [7.991, 1.922, 22.151], [0.418, 5.304, 19.171], [5.483, 4.799, 19.154], [1.626, 3.673, 21.868], [8.133, 5.439, 20.046], [8.434, 8.751, 20.03], [9.403, 7.172, 21.662], [6.875, 0.172, 21.864], [3.033, 5.473, 20.114], [7.091, 4.474, 17.081], [9.893, 10.071, 19.268], [0.15, 3.673, 23.257], [9.945, 7.768, 16.172], [2.739, 5.425, 22.152], [1.295, 5.426, 23.676], [9.407, 0.177, 21.667], [7.056, 1.944, 20.033], [4.153, 7.171, 21.668], [6.548, 1.92, 23.678], [7.24, 3.859, 19.206], [0.244, 9.506, 17.28], [2.204, 2.603, 19.864], [2.148, 8.534, 18.219], [5.502, 10.409, 15.38], [6.18, 7.056, 17.99], [7.802, 8.806, 16.028], [0.832, 3.391, 17.282], [0.15, 7.173, 23.249], [8.921, 7.363, 17.915], [1.622, 7.174, 21.857], [4.105, 8.921, 23.624], [7.989, 8.922, 22.144], [4.984, 5.929, 16.897], [8.998, 3.244, 18.466], [6.873, 7.172, 21.856], [1.297, 8.92, 23.674], [9.736, 6.808, 19.638], [9.354, 8.924, 23.619], [4.104, 5.426, 23.629], [4.443, 1.735, 18.881], [0.286, 1.274, 18.911], [9.718, 1.485, 15.717], [7.539, 0.592, 16.212], [10.088, 5.597, 15.936], [4.654, 7.213, 19.682], [1.056, 1.076, 16.855], [4.327, 5.784, 13.585], [1.261, 7.178, 16.889], [6.001, 6.824, 12.786], [2.896, 2.862, 14.044], [3.626, 7.191, 17.796], [9.245, 3.69, 16.4], [8.328, 5.959, 11.898], [6.213, 8.64, 14.508], [3.085, 8.759, 19.98], [2.936, 1.835, 15.872], [3.503, 0.983, 12.809], [0.494, 5.305, 11.872], [5.925, 2.202, 16.718], [9.524, 1.222, 13.526]]}, "structure_after_r2SCAN": {"cell_angstrom": [10.5, 10.5, 29.0], "elements": "O O Si O O O O Si Si O O Si O O O Si O O Si Si Si O O Si O O O Si O O Si Si O O O O O Si Si O O O Si Si O O Si O O Si O O O O O O O O O Si O Si Si O O O O Si Si O O Si Hf O O O Hf Hf O O O Hf O Hf O Hf Hf O O Hf Hf O O O O Hf O O O O Hf Hf O Hf Hf O O O O O O O O O Hf Hf Hf Hf O O O O O Hf O O Hf O O O O Hf O O O Hf Hf O O O Hf O O O O O Lu O Lu Lu Lu O O Lu O Lu O Lu O O O O O Lu", "tags": "10001011101011000110110111110011001110110101000100010101111001010000100011221212111121222222212221121212211211221112122212211111111212221122122111111111111111111111", "positions_angstrom": [[1.444, 1.726, 13.416], [0.514, 7.755, 8.117], [7.578, 5.099, 6.155], [5.448, 2.96, 7.51], [2.245, 9.422, 13.205], [6.96, 9.418, 5.938], [0.218, 10.259, 12.439], [7.968, 3.057, 10.926], [3.042, 0.273, 9.667], [1.35, 4.02, 5.571], [10.601, 8.015, 14.157], [0.034, 3.964, 6.555], [2.006, 0.722, 10.848], [5.446, 1.726, 11.201], [3.249, 5.728, 5.801], [6.077, 6.374, 8.409], [7.47, 6.648, 5.582], [9.74, 6.311, 9.712], [1.954, 0.431, 12.49], [3.808, 7.034, 6.565], [5.176, 3.32, 11.224], [7.53, 2.291, 9.583], [5.039, 7.69, 5.737], [6.858, 2.797, 15.592], [5.249, 6.354, 15.212], [7.86, -0.177, 10.625], [4.261, 3.683, 12.502], [6.983, 6.678, 11.499], [6.71, 7.757, 7.842], [0.316, 5.029, 7.747], [7.887, 0.76, 9.3], [0.768, 8.764, 12.894], [4.504, 6.445, 7.939], [2.979, 3.756, 7.642], [8.419, 2.082, 12.073], [4.222, 10.015, 10.509], [9.246, 3.918, 10.472], [4.164, 3.02, 8.466], [9.584, 5.376, 11.011], [8.249, 10.169, 13.505], [4.05, 3.232, 5.318], [1.834, 6.146, 9.758], [5.555, 2.891, 5.903], [7.512, 9.78, 12.1], [9.461, 0.794, 8.749], [3.743, 1.508, 8.875], [9.966, 0.881, 7.22], [5.938, 9.994, 12.477], [0.534, 10.145, 6.907], [2.902, 4.169, 6.051], [2.411, 9.718, 8.647], [6.372, 6.456, 10.016], [6.595, 4.036, 5.391], [6.658, 3.957, 11.345], [0.008, 2.388, 6.943], [6.181, 9.534, 17.774], [7.555, 8.16, 12.002], [2.879, 6.472, 12.234], [0.8, 7.873, 11.55], [0.559, 6.25, 8.758], [9.084, 4.483, 5.99], [4.811, 0.359, 11.749], [1.488, 8.949, 7.561], [4.492, 3.815, 9.84], [8.576, 0.774, 6.41], [6.12, 1.372, 5.728], [6.996, 5.216, 7.691], [7.029, 0.372, 6.664], [1.581, 6.449, 11.358], [2.605, 8.134, 6.675], [6.599, 0.377, 8.289], [6.583, 7.89, 6.218], [4.118, 2.992, 19.174], [3.792, 3.689, 17.329], [6.877, 4.671, 23.452], [1.958, -0.577, 21.646], [4.816, 0.074, 16.602], [3.069, 8.17, 21.928], [8.644, 9.684, 17.806], [9.735, 2.921, 21.448], [5.526, 3.559, 15.088], [2.028, 4.771, 16.775], [3.173, 9.567, 17.249], [0.776, 2.631, 19.222], [4.434, 1.173, 23.416], [7.487, 7.925, 18.12], [0.482, -0.581, 23.033], [4.488, -0.577, 21.452], [9.683, 1.172, 23.408], [3.072, 1.172, 21.937], [8.319, 4.67, 21.924], [9.682, 4.675, 23.404], [6.878, 8.166, 23.453], [2.824, 4.501, 14.973], [1.626, 1.171, 23.46], [5.733, -0.583, 23.037], [4.485, 2.92, 21.453], [0.828, 7.726, 19.34], [6.235, 8.181, 19.78], [7.204, 2.918, 21.645], [5.971, -0.299, 19.689], [5.732, 6.418, 23.031], [8.221, 2.741, 14.744], [5.733, 2.919, 23.038], [8.32, 1.17, 21.93], [0.787, 4.709, 18.799], [5.818, 4.12, 19.102], [1.955, 2.921, 21.647], [8.478, 4.735, 19.841], [8.75, 8.02, 19.811], [9.732, 6.419, 21.441], [7.205, -0.581, 21.643], [3.288, 4.663, 19.903], [7.29, 3.662, 16.967], [10.159, 9.399, 18.998], [0.48, 2.92, 23.036], [10.194, 7.081, 15.906], [3.069, 4.672, 21.93], [1.624, 4.673, 23.454], [9.736, -0.576, 21.446], [7.463, 1.16, 19.851], [4.483, 6.418, 21.446], [6.877, 1.167, 23.457], [7.551, 3.109, 19.087], [0.575, 8.959, 17.148], [2.599, 1.765, 19.694], [2.408, 7.92, 17.988], [5.73, 9.497, 15.224], [6.359, 6.336, 17.753], [8.133, 7.99, 15.721], [1.221, 2.752, 17.182], [0.48, 6.42, 23.028], [9.216, 6.705, 17.694], [1.952, 6.421, 21.636], [4.435, 8.168, 23.403], [8.319, 8.169, 21.922], [5.279, 5.048, 16.683], [9.364, 2.664, 18.399], [7.203, 6.42, 21.635], [1.626, 8.167, 23.453], [10.034, 6.14, 19.41], [9.684, 8.171, 23.398], [4.433, 4.673, 23.408], [4.99, 1.117, 18.625], [0.527, 0.654, 18.764], [9.979, 0.97, 15.662], [8.046, -0.28, 15.8], [10.457, 5.024, 15.838], [4.867, 6.401, 19.431], [1.415, 0.488, 16.677], [4.14, 5.558, 13.496], [1.567, 6.744, 16.53], [5.868, 6.473, 12.635], [3.349, 2.534, 14.204], [3.655, 6.174, 17.574], [9.64, 3.141, 16.362], [8.337, 5.874, 11.889], [6.489, 7.825, 14.324], [3.41, 8.007, 19.728], [3.33, 1.188, 15.788], [3.659, 0.837, 12.784], [0.471, 5.335, 11.85], [6.522, 1.307, 16.124], [9.702, 1.368, 13.469]]}, "run_times": ["melt and quench of 2 cells with the learned potential PET-MAD, 64 runs (164 atoms): 2,737 to 4,659 s each on 4 vCPUs (AMD EPYC, Intel Xeon).", "r²SCAN relaxation, 128 runs (164 atoms): 130 to 1,307 s each on 16 vCPUs (AMD EPYC, Intel Xeon).", "HSE06 single point, 4 runs (164 atoms): 473 to 563 s each on 16 vCPUs (AMD EPYC)."]}